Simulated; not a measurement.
{"formula": "Sr7Zr(BO3)6", "space_group": "R-3", "property": "shifts of the vibrations at Γ with pressure", "method": {"name": "harmonic modes at Γ, from force constants by perturbation theory in r²SCAN, in cells with 2% less and more volume, with the shape and atoms relaxed", "program": "The DFT code, with our own scripts for the modes and their slopes", "known_error": "In our tests on 14 insulators without moments, half of 62 measured slopes, all under 10 cm⁻¹ per GPa, were met within 0.4, and nine in ten within 1.1."}, "notes": ["A Grüneisen parameter is −d ln ν/d ln V, and a slope is that times the frequency over the bulk modulus, both at zero pressure and 0 K.", "In our tests, two codes' Grüneisen parameters differed by up to 0.15 for lines above 170 cm⁻¹, and mostly by up to 0.4 for those from 90 to 150, and none under 90 was compared. For a line near 90 cm⁻¹ that pressure softens fast, they were −5.9 and −4.4.", "Polar modes are taken at their transverse frequencies.", "The remaining notes are on the crystal's structure and ground state.", "The gap in r²SCAN is typically 20 to 30% too narrow, by our tests."], "structure": {"cell": {"a": 12.511, "c": 9.448}, "sites": [["Sr", "3a", 0, 0, 0], ["Sr", "18f", 0.0415, 0.4618, 0.3177], ["Zr", "3b", 0, 0, 0.5], ["B", "18f", 0.055, 0.1997, 0.2426], ["O", "18f", 0.0093, 0.7441, 0.7973], ["O", "18f", 0.0423, 0.1575, 0.3837], ["O", "18f", 0.0501, 0.8678, 0.1564]], "relaxed_in": "r²SCAN", "starting_structure": "a calculated one from the Materials Cloud three-dimensional crystals database, as copied in the data set Massive Atomic Diversity"}, "values": {"highest_mode_slope_cm-1_per_GPa": null, "highest_mode_gruneisen_parameter": null, "least_gruneisen_parameter_of_modes_from_50_cm-1": null, "modes": [{"frequency_cm-1": 56, "symmetry": "Ag", "allowed_in": "Raman", "gruneisen_parameter": null, "slope_cm-1_per_GPa": null, "kinetic_energy_and_motion": "Sr 63%, O 36%"}, {"frequency_cm-1": 68, "symmetry": "Au", "allowed_in": "infrared", "gruneisen_parameter": null, "slope_cm-1_per_GPa": null, "kinetic_energy_and_motion": "Sr 72%, O 27%"}, {"frequency_cm-1": 90, "symmetry": "Eu", "allowed_in": "infrared", "gruneisen_parameter": -1.7, "slope_cm-1_per_GPa": -3.4, "kinetic_energy_and_motion": "Sr 87%"}, {"frequency_cm-1": 100, "symmetry": "Eu", "allowed_in": "infrared", "gruneisen_parameter": null, "slope_cm-1_per_GPa": null, "kinetic_energy_and_motion": "Sr 74%, O 20%"}, {"frequency_cm-1": 100, "symmetry": "Eg", "allowed_in": "Raman", "gruneisen_parameter": -0.8, "slope_cm-1_per_GPa": -1.8, "kinetic_energy_and_motion": "Sr 91%"}, {"frequency_cm-1": 102, "symmetry": "Au", "allowed_in": "infrared", "gruneisen_parameter": -0.6, "slope_cm-1_per_GPa": -1.4, "kinetic_energy_and_motion": "Sr 74%, O 22%"}, {"frequency_cm-1": 105, "symmetry": "Ag", "allowed_in": "Raman", "gruneisen_parameter": -1.4, "slope_cm-1_per_GPa": -3.3, "kinetic_energy_and_motion": "Sr 68%, O 28%"}, {"frequency_cm-1": 119, "symmetry": "Eg", "allowed_in": "Raman", "gruneisen_parameter": 3.2, "slope_cm-1_per_GPa": 8.5, "kinetic_energy_and_motion": "Sr 77%, O 21%"}, {"frequency_cm-1": 131, "symmetry": "Eu", "allowed_in": "infrared", "gruneisen_parameter": 1.6, "slope_cm-1_per_GPa": 4.7, "kinetic_energy_and_motion": "Sr 39%, O 37%, Zr 22%"}, {"frequency_cm-1": 138, "symmetry": "Ag", "allowed_in": "Raman", "gruneisen_parameter": 2.2, "slope_cm-1_per_GPa": 6.9, "kinetic_energy_and_motion": "Sr 71%, O 24%"}, {"frequency_cm-1": 141, "symmetry": "Au", "allowed_in": "infrared", "gruneisen_parameter": 1.2, "slope_cm-1_per_GPa": 3.7, "kinetic_energy_and_motion": "Sr 78%"}, {"frequency_cm-1": 147, "symmetry": "Ag", "allowed_in": "Raman", "gruneisen_parameter": -0.9, "slope_cm-1_per_GPa": -3.0, "kinetic_energy_and_motion": "Sr 52%, O 41%"}, {"frequency_cm-1": 148, "symmetry": "Eu", "allowed_in": "infrared", "gruneisen_parameter": null, "slope_cm-1_per_GPa": null, "kinetic_energy_and_motion": "Sr 47%, O 45%"}, {"frequency_cm-1": 149, "symmetry": "Eg", "allowed_in": "Raman", "gruneisen_parameter": 1.9, "slope_cm-1_per_GPa": 6.2, "kinetic_energy_and_motion": "Sr 57%, O 40%"}, {"frequency_cm-1": 155, "symmetry": "Au", "allowed_in": "infrared", "gruneisen_parameter": -2.3, "slope_cm-1_per_GPa": -7.8, "kinetic_energy_and_motion": "Sr 39%, O 32%, Zr 25%"}, {"frequency_cm-1": 156, "symmetry": "Ag", "allowed_in": "Raman", "gruneisen_parameter": null, "slope_cm-1_per_GPa": null, "kinetic_energy_and_motion": "O 70%, Sr 28%; turns BO₃ groups"}, {"frequency_cm-1": 168, "symmetry": "Eg", "allowed_in": "Raman", "gruneisen_parameter": 0.6, "slope_cm-1_per_GPa": 2.3, "kinetic_energy_and_motion": "O 55%, Sr 35%"}, {"frequency_cm-1": 171, "symmetry": "Eu", "allowed_in": "infrared", "gruneisen_parameter": -0.95, "slope_cm-1_per_GPa": -3.6, "kinetic_energy_and_motion": "O 66%, Sr 26%"}, {"frequency_cm-1": 193, "symmetry": "Au", "allowed_in": "infrared", "gruneisen_parameter": 1.44, "slope_cm-1_per_GPa": 6.2, "kinetic_energy_and_motion": "O 81%; shifts BO₃ groups"}, {"frequency_cm-1": 195, "symmetry": "Eg", "allowed_in": "Raman", "gruneisen_parameter": null, "slope_cm-1_per_GPa": null, "kinetic_energy_and_motion": "O 73%, Sr 23%; turns BO₃ groups"}, {"frequency_cm-1": 196, "symmetry": "Eu", "allowed_in": "infrared", "gruneisen_parameter": 1.01, "slope_cm-1_per_GPa": 4.4, "kinetic_energy_and_motion": "O 60%, Sr 31%"}, {"frequency_cm-1": 212, "symmetry": "Au", "allowed_in": "infrared", "gruneisen_parameter": 1.54, "slope_cm-1_per_GPa": 7.2, "kinetic_energy_and_motion": "O 52%, Sr 31%"}, {"frequency_cm-1": 223, "symmetry": "Au", "allowed_in": "infrared", "gruneisen_parameter": 1.13, "slope_cm-1_per_GPa": 5.6, "kinetic_energy_and_motion": "O 60%, Sr 22%; shifts BO₃ groups"}, {"frequency_cm-1": 228, "symmetry": "Ag", "allowed_in": "Raman", "gruneisen_parameter": -0.42, "slope_cm-1_per_GPa": -2.1, "kinetic_energy_and_motion": "O 87%; turns BO₃ groups"}, {"frequency_cm-1": 231, "symmetry": "Eu", "allowed_in": "infrared", "gruneisen_parameter": 1.36, "slope_cm-1_per_GPa": 7.0, "kinetic_energy_and_motion": "O 78%, Sr 16%; turns BO₃ groups"}, {"frequency_cm-1": 232, "symmetry": "Eg", "allowed_in": "Raman", "gruneisen_parameter": -0.1, "slope_cm-1_per_GPa": -0.5, "kinetic_energy_and_motion": "O 86%; turns BO₃ groups"}, {"frequency_cm-1": 243, "symmetry": "Au", "allowed_in": "infrared", "gruneisen_parameter": -0.34, "slope_cm-1_per_GPa": -1.8, "kinetic_energy_and_motion": "O 80%; turns BO₃ groups"}, {"frequency_cm-1": 248, "symmetry": "Ag", "allowed_in": "Raman", "gruneisen_parameter": 1.49, "slope_cm-1_per_GPa": 8.2, "kinetic_energy_and_motion": "O 78%; shifts BO₃ groups"}, {"frequency_cm-1": 252, "symmetry": "Eu", "allowed_in": "infrared", "gruneisen_parameter": 1.64, "slope_cm-1_per_GPa": 9.2, "kinetic_energy_and_motion": "O 66%"}, {"frequency_cm-1": 262, "symmetry": "Eg", "allowed_in": "Raman", "gruneisen_parameter": 0.35, "slope_cm-1_per_GPa": 2.0, "kinetic_energy_and_motion": "O 86%; shifts BO₃ groups"}, {"frequency_cm-1": 283, "symmetry": "Eg", "allowed_in": "Raman", "gruneisen_parameter": 2.29, "slope_cm-1_per_GPa": 14.4, "kinetic_energy_and_motion": "O 88%; turns BO₃ groups"}, {"frequency_cm-1": 292, "symmetry": "Eu", "allowed_in": "infrared", "gruneisen_parameter": 1.68, "slope_cm-1_per_GPa": 10.9, "kinetic_energy_and_motion": "O 77%; turns BO₃ groups"}, {"frequency_cm-1": 305, "symmetry": "Au", "allowed_in": "infrared", "gruneisen_parameter": 1.53, "slope_cm-1_per_GPa": 10.4, "kinetic_energy_and_motion": "O 82%; turns BO₃ groups"}, {"frequency_cm-1": 322, "symmetry": "Eg", "allowed_in": "Raman", "gruneisen_parameter": 0.7, "slope_cm-1_per_GPa": 5.0, "kinetic_energy_and_motion": "O 89%; shifts BO₃ groups"}, {"frequency_cm-1": 334, "symmetry": "Ag", "allowed_in": "Raman", "gruneisen_parameter": 1.96, "slope_cm-1_per_GPa": 14.5, "kinetic_energy_and_motion": "O 90%; turns BO₃ groups"}, {"frequency_cm-1": 336, "symmetry": "Au", "allowed_in": "infrared", "gruneisen_parameter": 0.78, "slope_cm-1_per_GPa": 5.8, "kinetic_energy_and_motion": "O 75%, Zr 18%"}, {"frequency_cm-1": 347, "symmetry": "Eu", "allowed_in": "infrared", "gruneisen_parameter": 0.77, "slope_cm-1_per_GPa": 6.0, "kinetic_energy_and_motion": "O 65%, Zr 30%"}, {"frequency_cm-1": 370, "symmetry": "Ag", "allowed_in": "Raman", "gruneisen_parameter": 0.2, "slope_cm-1_per_GPa": 1.7, "kinetic_energy_and_motion": "O 89%"}, {"frequency_cm-1": 575, "symmetry": "Ag", "allowed_in": "Raman", "gruneisen_parameter": 0.25, "slope_cm-1_per_GPa": 3.2, "kinetic_energy_and_motion": "O 92%; bends BO₃ groups"}, {"frequency_cm-1": 576, "symmetry": "Au", "allowed_in": "infrared", "gruneisen_parameter": 0.05, "slope_cm-1_per_GPa": 0.7, "kinetic_energy_and_motion": "O 90%; bends BO₃ groups"}, {"frequency_cm-1": 577, "symmetry": "Eg", "allowed_in": "Raman", "gruneisen_parameter": 0.06, "slope_cm-1_per_GPa": 0.7, "kinetic_energy_and_motion": "O 90%; bends BO₃ groups"}, {"frequency_cm-1": 579, "symmetry": "Eu", "allowed_in": "infrared", "gruneisen_parameter": 0.04, "slope_cm-1_per_GPa": 0.6, "kinetic_energy_and_motion": "O 91%; bends BO₃ groups"}, {"frequency_cm-1": 611, "symmetry": "Au", "allowed_in": "infrared", "gruneisen_parameter": 0.31, "slope_cm-1_per_GPa": 4.2, "kinetic_energy_and_motion": "O 88%; bends BO₃ groups"}, {"frequency_cm-1": 619, "symmetry": "Eg", "allowed_in": "Raman", "gruneisen_parameter": 0.34, "slope_cm-1_per_GPa": 4.6, "kinetic_energy_and_motion": "O 88%; bends BO₃ groups"}, {"frequency_cm-1": 627, "symmetry": "Eu", "allowed_in": "infrared", "gruneisen_parameter": 0.31, "slope_cm-1_per_GPa": 4.4, "kinetic_energy_and_motion": "O 88%; bends BO₃ groups"}, {"frequency_cm-1": 628, "symmetry": "Ag", "allowed_in": "Raman", "gruneisen_parameter": 0.4, "slope_cm-1_per_GPa": 5.5, "kinetic_energy_and_motion": "O 82%, B 18%; bends BO₃ groups"}, {"frequency_cm-1": 743, "symmetry": "Eu", "allowed_in": "infrared", "gruneisen_parameter": -0.17, "slope_cm-1_per_GPa": -2.9, "kinetic_energy_and_motion": "B 80%, O 20%; bends BO₃ groups"}, {"frequency_cm-1": 749, "symmetry": "Au", "allowed_in": "infrared", "gruneisen_parameter": -0.15, "slope_cm-1_per_GPa": -2.5, "kinetic_energy_and_motion": "B 79%, O 21%; bends BO₃ groups"}, {"frequency_cm-1": 760, "symmetry": "Eg", "allowed_in": "Raman", "gruneisen_parameter": -0.09, "slope_cm-1_per_GPa": -1.6, "kinetic_energy_and_motion": "B 78%, O 22%; bends BO₃ groups"}, {"frequency_cm-1": 766, "symmetry": "Ag", "allowed_in": "Raman", "gruneisen_parameter": -0.08, "slope_cm-1_per_GPa": -1.4, "kinetic_energy_and_motion": "B 76%, O 24%; bends BO₃ groups"}, {"frequency_cm-1": 926, "symmetry": "Au", "allowed_in": "infrared", "gruneisen_parameter": 0.15, "slope_cm-1_per_GPa": 3.1, "kinetic_energy_and_motion": "O 95%; stretches B–O"}, {"frequency_cm-1": 935, "symmetry": "Eu", "allowed_in": "infrared", "gruneisen_parameter": 0.17, "slope_cm-1_per_GPa": 3.5, "kinetic_energy_and_motion": "O 97%; stretches B–O"}, {"frequency_cm-1": 939, "symmetry": "Eg", "allowed_in": "Raman", "gruneisen_parameter": 0.15, "slope_cm-1_per_GPa": 3.2, "kinetic_energy_and_motion": "O 97%; stretches B–O"}, {"frequency_cm-1": 967, "symmetry": "Ag", "allowed_in": "Raman", "gruneisen_parameter": null, "slope_cm-1_per_GPa": null, "kinetic_energy_and_motion": "O 100%; stretches B–O symmetrically"}, {"frequency_cm-1": 1150, "symmetry": "Au", "allowed_in": "infrared", "gruneisen_parameter": 0.37, "slope_cm-1_per_GPa": 9.4, "kinetic_energy_and_motion": "B 72%, O 27%; stretches B–O antisymmetrically"}, {"frequency_cm-1": 1153, "symmetry": "Eg", "allowed_in": "Raman", "gruneisen_parameter": 0.43, "slope_cm-1_per_GPa": 10.9, "kinetic_energy_and_motion": "B 70%, O 30%; stretches B–O antisymmetrically"}, {"frequency_cm-1": 1185, "symmetry": "Eu", "allowed_in": "infrared", "gruneisen_parameter": 0.47, "slope_cm-1_per_GPa": 12.4, "kinetic_energy_and_motion": "B 70%, O 29%; stretches B–O antisymmetrically"}, {"frequency_cm-1": 1266, "symmetry": "Ag", "allowed_in": "Raman", "gruneisen_parameter": 0.3, "slope_cm-1_per_GPa": 8.5, "kinetic_energy_and_motion": "B 66%, O 33%; stretches B–O antisymmetrically"}, {"frequency_cm-1": 1338, "symmetry": "Eu", "allowed_in": "infrared", "gruneisen_parameter": null, "slope_cm-1_per_GPa": null, "kinetic_energy_and_motion": "B 74%, O 26%; stretches B–O antisymmetrically"}, {"frequency_cm-1": 1348, "symmetry": "Ag", "allowed_in": "Raman", "gruneisen_parameter": null, "slope_cm-1_per_GPa": null, "kinetic_energy_and_motion": "B 74%, O 26%; stretches B–O antisymmetrically"}, {"frequency_cm-1": 1357, "symmetry": "Eg", "allowed_in": "Raman", "gruneisen_parameter": null, "slope_cm-1_per_GPa": null, "kinetic_energy_and_motion": "B 73%, O 27%; stretches B–O antisymmetrically"}, {"frequency_cm-1": 1368, "symmetry": "Au", "allowed_in": "infrared", "gruneisen_parameter": null, "slope_cm-1_per_GPa": null, "kinetic_energy_and_motion": "B 73%, O 27%; stretches B–O antisymmetrically"}], "bulk_modulus_GPa": 45, "percent_change_of_axes_for_1_percent_of_volume": {"a": 0.36, "c": 0.28}}, "ground_state": {"method": "r²SCAN", "program": "dft", "energy_above_hull_meV_per_atom": 0, "magnetic_order": "none"}, "notes_on_the_results": {"notes": ["The lines at 56, 68, 100, 148, 156, 195, 967, 1338, 1348, 1357 and 1368 cm⁻¹ move too unevenly on the two sides to have a single slope. Squeezing and stretching give Grüneisen parameters of 7.46 and −9.28 at 56 cm⁻¹; 1.49 and −7.54 at 68 cm⁻¹; 2.22 and 0.46 at 100 cm⁻¹; 1.50 and 0.08 at 148 cm⁻¹; 3.35 and 1.38 at 156 cm⁻¹; 0.87 and 0.03 at 195 cm⁻¹; 0.00 and 0.19 at 967 cm⁻¹; −0.16 and 0.17 at 1338 cm⁻¹; −0.19 and 0.15 at 1348 cm⁻¹; −0.17 and 0.15 at 1357 cm⁻¹; −0.09 and 0.24 at 1368 cm⁻¹. Any other figure for such a line is the mean of the two sides', and counts as no value.", "A separate calculation of its harmonic spectrum, by frozen waves, found no imaginary mode at its own wavevectors."]}, "run_times": {"this_property": ["r²SCAN relaxation in a fixed cell, 7 runs (32 atoms, 100 k-points): from 17 s (4 steps) to 31 s (6 steps) on 16 vCPUs (AMD EPYC), summing to 2.8 min.", "r²SCAN DFPT Γ-point phonons with their ground state, 3 runs (32 atoms, 3×3×3 k-mesh): 44 to 61 s each on 16 vCPUs (AMD EPYC), summing to 2.6 min.", "Together these used 87 vCPU-minutes."]}}